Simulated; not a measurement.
{"material": "HfPdSi", "space_group": "Pnma (62)", "method": "Plane-wave PAW DFT in our DFT code, on a perfect, fully ordered crystal, which may really be disordered, or stable only at another pressure or temperature. The main method, r²SCAN, relaxed it at 0 K within its space group, and searched its primitive cell for a lower electronic or magnetic state. Its Fermi surface is in r²SCAN, PBEsol, LAK (the meta-GGA of Lebeda, Aschebrock and Kümmel), HSE06 and r²SCAN with spin–orbit coupling, all from that structure and any moments, with no further search. Spin–orbit coupling is left out unless it's named. The interpolated bands were cut into sheets at a row of energies, for a thermal mean at 295 K, and Chambers's formula was summed over the electrons' semiclassical orbits on them, without magnetic breakdown. Except in any section on phonons, the scattering isn't calculated. Every state is assumed to have either the same mean free path λ or the same relaxation time, whose size then cancels from the weak-field Hall coefficient.", "definitions": "The Hall tensor R is that of E = (R B) × J, and is negative for electrons. Its mean is a third of its trace. The Hall density is 1/|eR|, from that mean, and counts the carriers only for a single round pocket. ρλ is the resistivity times an equal path, and its mean is that of the mean conductivity. The Hall mobility is the size of the mean R over the mean resistivity, so in an anisotropic metal it mixes directions. It's left out where the anisotropy is extreme, or puts it above the mobility for every choice of axes. The ballistic conductance is per area of the named plane. x lies along a, y in the plane of a and b, and z at right angles to both.", "tests": "Our tests, as shares of a Hall tensor's largest component (or of 0.5e-10 m³/C, if that is more), for assumed scattering: in the main method, finer meshes and sheets moved about 4,000 metals' tensors at 0 K by a median 0.3%, about one in 100 by over 10%, and the worst by 56%. Our own sum over the triangles stands in for the orbits where the usual sheets failed, where ρλ differs over tenfold between directions, or where the tensors at 0 and 295 K lie very far apart. In PBEsol, VASP with BoltzTraP2 repeated 131 cells of up to 8 atoms within a median 2.5% for equal paths and 5% for equal times, though a tenth were over about 20% off, and the worst 73%. The finer settings moved the mean transverse magnetoresistance at 100 T nm by a median 0.3% of itself and up to 20%, where it's over 0.001%. HSE06's k-mesh is twice as coarse as the others', and neither it nor the phonons' meshes were tested.", "lab_check": "Our Hall coefficients missed their lab check, which was fixed beforehand for equal paths. In 15 nonmagnetic compounds at room temperature, two of them silicides and none an aluminide, the main method's differed from the measured ones by a median 59%, with one sign wrong, and 5 of 14 elements' signs were wrong too. For equal times the compounds' differed by 57%, with no sign wrong. With the phonons' own scattering they differed by 39%, with no sign wrong, in the 14 that gave a value. Most of the measurements are of films or were read off figures, and three doubtful ones were left out. Other studies of three of our worst misses, which we looked for only afterwards, differ from those used by up to tenfold and lie nearer to ours, so these figures may overstate our errors up to twofold.", "series": ["Crystals in Pnma with 4 Pd, 4 Si and 4 X in the primitive cell: Hall coefficients", "Crystals in Pnma with 4 Hf, 4 Si and 4 X in the primitive cell: Hall coefficients"], "doubts": ["Some of these results are doubtful; see the notes after them."], "with_the_phonons'_scattering": "Its phonons weren't calculated, so its stability is unchecked too.", "Hall_coefficient_at_295_K_for_assumed_scattering_1e-10_m3_C": {"r²SCAN": {"equal_mean_free_paths": {"field along a": -81.6, "field along b": 94.0, "field along c": 57.1, "mean": 23.2}, "equal_relaxation_times": {"field along a": -96.0, "field along b": 73.4, "field along c": 2.49, "mean": -6.72}}, "PBEsol": {"equal_mean_free_paths": {"field along a": -113.0, "field along b": 86.0, "field along c": 51.6, "mean": 8.24}, "equal_relaxation_times": {"field along a": -123.0, "field along b": 67.0, "field along c": 1.59, "mean": -18.2}}, "LAK": {"equal_mean_free_paths": {"field along a": -50.5, "field along b": 97.3, "field along c": 52.7, "mean": 33.2}, "equal_relaxation_times": {"field along a": -63.9, "field along b": 74.9, "field along c": -6.45, "mean": 1.52}}, "HSE06": {"equal_mean_free_paths": {"field along a": -12.4, "field along b": 101.0, "field along c": 62.2, "mean": 50.1}, "equal_relaxation_times": {"field along a": -19.7, "field along b": 79.8, "field along c": -1.03, "mean": 19.7}}, "r²SCAN with spin–orbit coupling": {"equal_mean_free_paths": {"field along a": -105.0, "field along b": 96.4, "field along c": 56.1, "mean": 15.8}, "equal_relaxation_times": {"field along a": -126.0, "field along b": 91.8, "field along c": 3.9, "mean": -10.2}}}, "its_mean_for_equal_paths": {"sign": "All 5 methods with a value have it positive, though they share that assumption.", "range_across_methods_1e-10_m3_C": 41.9, "as_percent_of_their_mean_size": 160.0, "equal_times_give_the_opposite_sign_in": ["r²SCAN", "PBEsol", "r²SCAN with spin–orbit coupling"]}, "from_that_mean": {"LAK": {"sign": "as of holes", "Hall_density_1e22_per_cm3": 0.188, "Hall_density_per_atom": 0.0301, "Hall_mobility_for_each_nm_of_path_cm2_V_s": 1.98}, "HSE06": {"sign": "as of holes", "Hall_density_1e22_per_cm3": 0.124, "Hall_density_per_atom": 0.0199, "Hall_mobility_for_each_nm_of_path_cm2_V_s": 2.83}}, "by_band_in_r²SCAN_for_equal_paths": {"about": "The bands near the Fermi level, upwards in energy, but for those with next to no part. Two that a screw axis sticks together on a face of the zone count as one.", "bands": [{"percent_of_the_conductivity": 49.2, "part_of_the_mean_Hall_coefficient_1e-10_m3_C": 151.0}, {"percent_of_the_conductivity": 50.8, "part_of_the_mean_Hall_coefficient_1e-10_m3_C": -128.0}]}, "magnetoresistance": {"about": "The rise of the resistivity in a field, in % and to no finer than 0.001, for equal paths. It depends only on the field times the path. A mean is over fields and currents along x, y and z. These values have no lab check.", "transverse_mean": {"r²SCAN": {"100 T nm": 6.0, "1000 T nm": 180.0}, "PBEsol": {"100 T nm": 6.0, "1000 T nm": 160.0}, "LAK": {"100 T nm": 6.2, "1000 T nm": 180.0}, "HSE06": {"100 T nm": 6.8, "1000 T nm": 210.0}, "r²SCAN with spin–orbit coupling": {"100 T nm": 7.2, "1000 T nm": 180.0}}, "longitudinal_mean": {"r²SCAN": {"100 T nm": 1.2, "1000 T nm": 16.0}, "PBEsol": {"100 T nm": 1.6, "1000 T nm": 19.0}, "LAK": {"100 T nm": 1.2, "1000 T nm": 15.0}, "HSE06": {"100 T nm": 1.2, "1000 T nm": 15.0}, "r²SCAN with spin–orbit coupling": {"100 T nm": 0.9, "1000 T nm": 8.7}}, "in_r²SCAN_at_100_T_nm": {"field along x": {"current along x": 1.3, "current along y": 6.7, "current along z": 15.0}, "field along y": {"current along x": 2.3, "current along y": 0.48, "current along z": 2.1}, "field along z": {"current along x": 5.7, "current along y": 4.2, "current along z": 2.0}}}, "Fermi_surface": {"r²SCAN": {"rho_lambda_1e-16_ohm_m2": {"along a": 179.0, "along b": 123.0, "along c": 227.0, "mean": 165.0}, "mean_speed_1e5_m_s": 3.86, "ballistic_conductance_1e15_S_m2": {"(001)": 0.0374, "(100)": 0.0416, "(010)": 0.0537, "(110)": 0.0522, "(101)": 0.0393, "(011)": 0.0509, "(111)": 0.0503}}, "PBEsol": {"rho_lambda_1e-16_ohm_m2": {"along a": 161.0, "along b": 117.0, "along c": 210.0, "mean": 154.0}, "mean_speed_1e5_m_s": 3.6, "ballistic_conductance_1e15_S_m2": {"(001)": 0.0402, "(100)": 0.0458, "(010)": 0.0562, "(110)": 0.0556, "(101)": 0.043, "(011)": 0.0542, "(111)": 0.0537}}, "LAK": {"rho_lambda_1e-16_ohm_m2": {"along a": 179.0, "along b": 124.0, "along c": 234.0, "mean": 168.0}, "mean_speed_1e5_m_s": 4.03, "ballistic_conductance_1e15_S_m2": {"(001)": 0.0366, "(100)": 0.0413, "(010)": 0.0529, "(110)": 0.0516, "(101)": 0.0388, "(011)": 0.0501, "(111)": 0.0496}}, "HSE06": {"rho_lambda_1e-16_ohm_m2": {"along a": 197.0, "along b": 126.0, "along c": 256.0, "mean": 177.0}, "mean_speed_1e5_m_s": 4.63, "ballistic_conductance_1e15_S_m2": {"(001)": 0.0338, "(100)": 0.0378, "(010)": 0.0516, "(110)": 0.0497, "(101)": 0.0357, "(011)": 0.0486, "(111)": 0.0477}}, "r²SCAN with spin–orbit coupling": {"rho_lambda_1e-16_ohm_m2": {"along a": 190.0, "along b": 131.0, "along c": 270.0, "mean": 181.0}, "mean_speed_1e5_m_s": 3.63, "ballistic_conductance_1e15_S_m2": {"(001)": 0.0324, "(100)": 0.039, "(010)": 0.0496, "(110)": 0.0484, "(101)": 0.0353, "(011)": 0.047, "(111)": 0.0464}}}, "at_0_K": {"Hall_coefficient_1e-10_m3_C": {"r²SCAN": {"equal_mean_free_paths": {"field along a": -19.1, "field along b": 105.0, "field along c": 66.6, "mean": 50.7}, "equal_relaxation_times": {"field along a": -17.4, "field along b": 86.0, "field along c": 9.44, "mean": 26.0}}, "PBEsol": {"equal_mean_free_paths": {"field along a": -55.6, "field along b": 99.5, "field along c": 61.7, "mean": 35.2}, "equal_relaxation_times": {"field along a": -44.9, "field along b": 83.4, "field along c": 6.04, "mean": 14.8}}, "LAK": {"equal_mean_free_paths": {"field along a": 5.06, "field along b": 108.0, "field along c": 61.2, "mean": 58.0}, "equal_relaxation_times": {"field along a": 3.1, "field along b": 86.3, "field along c": -0.677, "mean": 29.6}}, "HSE06": {"equal_mean_free_paths": {"field along a": 33.5, "field along b": 109.0, "field along c": 69.5, "mean": 70.8}, "equal_relaxation_times": {"field along a": 35.0, "field along b": 88.6, "field along c": 4.31, "mean": 42.7}}, "r²SCAN with spin–orbit coupling": {"equal_mean_free_paths": {"field along a": -85.6, "field along b": 104.0, "field along c": 67.6, "mean": 28.6}, "equal_relaxation_times": {"field along a": -130.0, "field along b": 115.0, "field along c": 9.73, "mean": -1.71}}}, "largest_change_of_a_component_with_finer_meshes_and_sheets_in_r²SCAN": {"equal_mean_free_paths": {"1e-10_m3_C": 0.39, "percent_of_the_largest_component": 0.4}, "equal_relaxation_times": {"1e-10_m3_C": 0.28, "percent_of_the_largest_component": 0.3}}}, "copper_calculated_likewise": {"Hall_coefficient_at_295_K_1e-10_m3_C": {"with_the_phonons'_scattering": {"r²SCAN": -0.399, "PBEsol": -0.389, "RPBE": -0.477}, "equal_mean_free_paths": {"r²SCAN": -0.357, "PBEsol": -0.358, "LAK": -0.35, "HSE06": -0.375}, "equal_relaxation_times": {"r²SCAN": -0.452, "PBEsol": -0.453, "LAK": -0.444, "HSE06": -0.472}}, "transverse_magnetoresistance_at_100_T_nm_percent": {"r²SCAN": 0.027, "PBEsol": 0.027, "LAK": 0.027, "HSE06": 0.028}}, "structure_in_r²SCAN": {"conventional_cell": {"lengths_A": [6.5712, 3.8684, 7.5626], "angles_deg": [90.0, 90.0, 90.0]}, "primitive_vectors_A": [[6.5712, 0.0, 0.0], [0.0, 3.8684, 0.0], [0.0, 0.0, 7.5626]], "fractional_sites": [["Hf", 0.0273, 0.25, 0.1792], ["Hf", 0.4727, 0.75, 0.6792], ["Hf", 0.9727, 0.75, 0.8208], ["Hf", 0.5273, 0.25, 0.3208], ["Pd", 0.1424, 0.25, 0.5621], ["Pd", 0.3576, 0.75, 0.0621], ["Pd", 0.8576, 0.75, 0.4379], ["Pd", 0.6424, 0.25, 0.9379], ["Si", 0.2588, 0.25, 0.876], ["Si", 0.2412, 0.75, 0.376], ["Si", 0.7412, 0.75, 0.124], ["Si", 0.7588, 0.25, 0.624]]}, "notes_on_the_results": {"doubts": ["In r²SCAN, PBEsol, LAK, HSE06 and r²SCAN with spin–orbit coupling its Fermi surface is small, so a slight shift of its bands or slight doping could change these values greatly.", "The mean Hall coefficient's sign depends on the scattering: r²SCAN's for equal paths is the opposite of that for equal times, and so may be wrong.", "In r²SCAN its bands' parts of the mean Hall coefficient for equal paths nearly cancel, so unequal scattering could change even its sign."]}, "run_times": ["r²SCAN relaxation of the crystal, with a search for lower electronic states, in our DFT code (12 atoms): 533 s on 16 vCPUs (Intel Xeon).", "r²SCAN Fermi sheets at 295 K, with their orbits in a magnetic field, in our DFT code (12 atoms): 404 s on 16 vCPUs (Intel Xeon).", "r²SCAN Fermi sheets at 0 K, with their orbits in a magnetic field, in our DFT code, 2 runs (12 atoms): 32 to 76 s each on 16 vCPUs (AMD EPYC).", "PBEsol Fermi sheets at 295 K, with their orbits in a magnetic field, in our DFT code (12 atoms): 189 s on 16 vCPUs (Intel Xeon).", "PBEsol Fermi sheets at 0 K, with their orbits in a magnetic field, in our DFT code (12 atoms): 126 s on 16 vCPUs (Intel Xeon).", "LAK Fermi sheets at 295 K, with their orbits in a magnetic field, in our DFT code (12 atoms): 116 s on 16 vCPUs (AMD EPYC).", "LAK Fermi sheets at 0 K, with their orbits in a magnetic field, in our DFT code (12 atoms): 83 s on 16 vCPUs (Intel Xeon).", "HSE06 Fermi sheets at 295 K, with their orbits in a magnetic field, in our DFT code (12 atoms): 247 s on 16 vCPUs (Intel Xeon).", "HSE06 Fermi sheets at 0 K, with their orbits in a magnetic field, in our DFT code (12 atoms): 315 s on 16 vCPUs (Intel Xeon).", "r²SCAN with spin–orbit coupling Fermi sheets at 295 K, with their orbits in a magnetic field, in our DFT code (12 atoms): 337 s on 16 vCPUs (AMD EPYC).", "r²SCAN with spin–orbit coupling Fermi sheets at 0 K, with their orbits in a magnetic field, in our DFT code (12 atoms): 552 s on 16 vCPUs (Intel Xeon)."]}